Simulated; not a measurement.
{"film": "amorphous In–Ga–Zn oxide (In:Ga:Zn = 1:4:1)", "defect": "an added O₂ molecule", "series": "O₂ molecules in amorphous In–Ga–Zn oxide (In:Ga:Zn = 1:4:1), from site to site", "method": "Plane-wave PAW DFT in our DFT code, at the one k-point (¼, ¼, ¼) and at the film's own fixed lattice. r²SCAN found the structures, with the middle of a smooth cutoff at 330 eV in the searches and then at 540 eV. HSE06, DD-PBE0 and HISS are single points at those structures, at 510 eV. DD-PBE0 has 1/ε∞ = 0.294 of exact exchange, by the film's calculated ε∞, and HISS is a double range-separated hybrid. An even number of electrons was relaxed without spin, and then tested for a lower magnetic state in r²SCAN, but not in the hybrids. \"HSE06, relaxed\" is no single point, but has each structure converged again in HSE06. At each charge DFT relaxed starting structures about the site. Where a first round of those gave a form of the wanted sort, with an even number of electrons, a learned potential proposed more. The lowest form of that sort was taken, which needn't be the lowest in the cell. Where hops were searched, it then settled, step by step, into any lower minimum that it reaches with its charge kept, either over less than 0.2 eV or, if that minimum is no hop away, by a way no higher than its lowest hop. The film wasn't annealed about it. The two added O stay bonded: as a molecule at 0, a superoxide at −1 and a peroxide at −2. Unlike other even forms, the molecule was relaxed with spin, as a triplet, and has to keep at least 1.4 of its spin of 2 on its own atoms. Two separate added O may lie lower, and so may the charge −4, as two oxide ions. The first starts lay within about 3.5 Å of the chosen O, and were followed wherever they relaxed to. No dispersion correction was added, which would lower a molecule's energy in the film. Its turning and rattling are treated as harmonic vibrations, which is crude in a wide void. A formation energy has the Fermi level at the same method's conduction edge, counts O from ½O₂ at rest, and has Kumagai and Oba's correction for a charge's images. A level (q/q′) is the Fermi level at which those charges' lowest forms tie. Unless they say otherwise, levels are counted from the same method's conduction edge in the perfect cell, with its atoms at rest, so a positive one is in the band. The valence edge is that cell's highest filled level, and a level under it means that the holes would rather be in the band. Two charges' forms may lie at different places, and what is calculated from both then includes the energy of that move. The edges are from a 2×2×2 mesh through Γ. Electrons that spread over more than a quarter of the atoms are the band's, and give no value. Atoms' charges and spins, lengths and harmonic wavenumbers are r²SCAN's, the last with all but the defect's own atoms held. A free energy adds the ideal gases, those atoms' modes and an O₂'s spin states, less the chosen O's three modes for each O of the film that those atoms include or replace, and no other change in the film's vibrations or edges. To see whether the glass itself had relaxed, each of r²SCAN's forms was undone and relaxed, which can miss a gain. A form one hop away wasn't, and may include one. It's the end of a hop that was recorded, and others may end lower. In, Ga and Zn count as bonded to O, F or N within 2.65, 2.35 and 2.5 Å, and to Cl within 0.35 more. Two anions are bonded within 2.1 Å, or 2.3 with Cl. A metal's count of O leaves out an added O₂. Its bond to O is broken or made if it passes that length by 0.15 Å on both sides. Coordinates are in Å from the middle of the defect's anions, or from the O that has most of a lone hole, as are a form's distances to the chosen site and to other forms. The film's change leaves out any atom that is added or taken out, with its bonds.", "film's_making": "The film is modelled by 8 cubic, periodic and stoichiometric cells of 174 atoms, with no surface and no hydrogen of their own. A learned potential cooled each from a melt, at 10 K/ps from 1,900 to 700 K, at no pressure. r²SCAN relaxed the cells to zero pressure, though a cube keeps a shear stress of about 1 GPa, and aged them: it put a vacancy (neutral, and +2) or a proton at each O, or a hydride beside each metal atom, relaxed, undid that and relaxed again, and kept any form that was over 0.04 eV lower with no O–O or metal–metal bond. A wider search can still find lower ones. A sputtered or ALD film isn't made so, and its structure may differ.", "known_errors": "At 30 sites of ten such defects in three compositions, r²SCAN's search was repeated with up to twice the starts and other random shakes. Of their 55 forms, 51 kept their energy within 0.05 eV. The other four differed by 0.3 to 0.5 eV (20 to 35% of r²SCAN's mean gap), two each way, so a search can miss a lower form. In cells four times as large, relaxed again in r²SCAN at the lower cutoff and with no new search, 55 formation energies moved by 0.13 eV, and 39 levels by 0.12 (root mean squares; both about 9% of that gap). Those of charged added O, of two holes and of two trapped electrons moved by up to 0.5. At the same structures, 16 r²SCAN levels differed in VASP by 0.04 eV, and 47 formation energies by 0.08 (root mean squares; 3 and 6% of that gap). From each method's conduction edge, 27 two-electron levels of added O, and of N, F or Cl in an O's place, lay on average 0.60 eV higher in r²SCAN than in the RPA with G₀W₀'s edge, and 0.42 higher in HSE06 (20 and 14% of G₀W₀'s gap). DD-PBE0's and HISS's differed from the RPA's by 2 and 4% of it (root mean squares).", "lab_check": "No energy or level of this defect in an amorphous film was compared with a measurement, so those and their trends with composition are unchecked. We found no sound measured energy of a peroxide of In, Ga or Zn. In crystals, the enthalpies of making Li₂O₂, SrO₂ and BaO₂ from their metals' oxides and O₂ were compared with measured ones, at 298 K and with r²SCAN's harmonic modes. HSE06's were too high by 0.29 eV for each added O (a root mean square; 49% of their size), which misses our bar of 0.2 eV, DD-PBE0's by 49%, HISS's by 41% and r²SCAN's by 27%. HSE06's changes between metals were off by 17% of the measured changes, within our bar of 50%. HSE06's gap of amorphous InGaZnO₄ is 21% under measured ones, and DD-PBE0's and HISS's are 8 to 9% over.", "cell": {"atoms": "In12 Ga48 Zn12 O102", "side_Å": 12.82, "film's_density_g/cm³": 5.53}, "site": "cell 2, site 144, an O that was chosen beside its cell's widest void", "cell's_gap_eV": {"r²SCAN": 1.83, "HSE06": 2.99, "DD-PBE0": 4.13, "HISS": 3.94, "HSE06, relaxed": 3.02}, "calculated_static_permittivity_in_the_correction": 11.9, "charges": [{"charge": "0", "starting_structures": "27, of which 2 shared their charge with a band, or had another spin on the molecule", "it_is": "a triplet O₂ molecule", "bonds": ["O–O at 1.204 Å"], "its_anions": [{"atom": "O", "its_metals_(and_how_many_O_each_has)": "none", "Bader_charge_e": -0.11, "spin": 0.88}, {"atom": "O", "its_metals_(and_how_many_O_each_has)": "none", "Bader_charge_e": 0.0, "spin": 0.95}], "from_the_chosen_site_Å": 2.08, "film's_change": {"furthest_move": "O by 0.39 Å"}, "atoms_within_3.5_Å_xyz": "O -0.51 -0.22 0.25; O 0.51 0.22 -0.25; O 1.08 -1.27 1.84; O -0.38 -1.07 -2.38; O -1.61 2.21 -0.29; O 1.67 2.44 0.35; Ga -0.59 -1.14 2.70; O -2.86 -0.60 -0.75; Ga -1.89 -1.86 -1.68; In 0.16 2.91 -1.22; O 2.63 -0.68 -1.74; In -3.05 0.81 0.81; O 0.88 1.67 -2.71; O -2.18 -0.24 2.49; Ga 1.33 -1.75 -2.54", "its_own_atoms'_wavenumbers_cm⁻¹": [1576, 271, 195, 182, 144, 106], "formation_energy_eV": {"r²SCAN": 0.9, "HSE06": 1.28, "DD-PBE0": 1.24, "HISS": 1.14, "HSE06, relaxed": 1.27}, "to_add_for_a_free_energy_eV": {"against": "0.2 bar of O₂", "100 °C": 0.66, "250 °C": 0.89}}, {"charge": "−1", "starting_structures": "14, of which 2 shared their charge with a band, or had another spin on the molecule", "it_is": "a superoxide ion", "bonds": ["O–O at 1.321 Å"], "its_anions": [{"atom": "O", "its_metals_(and_how_many_O_each_has)": "Ga at 2.09 Å (4 O)", "Bader_charge_e": -0.34, "spin": 0.51}, {"atom": "O", "its_metals_(and_how_many_O_each_has)": "Ga at 1.99 Å (4 O)", "Bader_charge_e": -0.42, "spin": 0.42}], "from_the_chosen_site_Å": 1.26, "film's_change": {"furthest_move": "O by 1.38 Å", "move_over_0.5_Å": "2 O", "bonds_broken": "1 In–O", "bonds_made": "2 In–O"}, "its_own_atoms'_wavenumbers_cm⁻¹": [1187, 479, 352, 226, 205, 140], "highest_filled_Kohn–Sham_level,_where_it's_over_the_valence_edge_and_lies_at_the_defect,_from_the_conduction_edge_eV": {"r²SCAN": -1.35, "HSE06": -2.59, "DD-PBE0": -3.76, "HISS": -3.66, "HSE06, relaxed": -2.5}, "formation_energy_eV": {"r²SCAN": 0.21, "HSE06": 0.35, "DD-PBE0": -0.18, "HISS": -0.27, "HSE06, relaxed": 0.31}, "of_which_the_images'_correction_in_r²SCAN_eV": 0.09, "to_add_for_a_free_energy_eV": {"against": "0.2 bar of O₂", "100 °C": 0.71}}, {"charge": "−2", "starting_structures": "49", "it_is": "a peroxide ion", "bonds": ["O–O at 1.479 Å"], "its_anions": [{"atom": "O", "its_metals_(and_how_many_O_each_has)": "Ga at 1.87 Å (3 O)", "Bader_charge_e": -0.67}, {"atom": "O", "its_metals_(and_how_many_O_each_has)": "Ga at 1.86 Å (4 O)", "Bader_charge_e": -0.71}], "from_the_chosen_site_Å": 1.2, "film's_change": {"furthest_move": "O by 1.48 Å", "move_over_0.5_Å": "3 O", "bonds_broken": "1 In–O and 1 Ga–O", "bonds_made": "2 In–O and 1 Ga–O"}, "atoms_within_3.5_Å_xyz": "O 0.58 -0.29 -0.36; O -0.58 0.29 0.36; Ga 1.88 -0.21 0.98; Ga -1.08 -0.75 1.82; O 0.91 -1.45 1.97; Zn 0.46 -2.80 0.62; O 1.16 2.73 -0.41; O -0.81 -0.68 -3.00; O -1.36 -2.56 1.38; O 2.08 1.16 2.19; O -2.85 0.01 1.76; O -0.72 2.42 2.30; O 2.25 -0.36 -2.58; O -2.06 2.54 -1.07; O 3.27 -1.08 0.13; Ga 0.18 3.30 1.00", "its_own_atoms'_wavenumbers_cm⁻¹": [896, 563, 520, 293, 208, 150], "highest_filled_Kohn–Sham_level,_where_it's_over_the_valence_edge_and_lies_at_the_defect,_from_the_conduction_edge_eV": {"r²SCAN": -0.66, "HSE06": -1.81, "DD-PBE0": -2.98, "HISS": -2.86, "HSE06, relaxed": -1.72}, "formation_energy_eV": {"r²SCAN": -0.07, "HSE06": -0.12, "DD-PBE0": -1.11, "HISS": -1.12, "HSE06, relaxed": -0.19}, "of_which_the_images'_correction_in_r²SCAN_eV": 0.38, "to_add_for_a_free_energy_eV": {"against": "0.2 bar of O₂", "100 °C": 0.75}}], "between_the_charges'_forms_in_r²SCAN_Å": {"0 and −1": 0.9, "0 and −2": 0.9, "−1 and −2": 0.1}, "levels_from_the_conduction_edge_eV": {"(0/−2)": {"r²SCAN": -0.48, "HSE06": -0.7, "DD-PBE0": -1.18, "HISS": -1.13, "HSE06, relaxed": -0.73}, "(0/−1)": {"r²SCAN": -0.69, "HSE06": -0.93, "DD-PBE0": -1.42, "HISS": -1.41, "HSE06, relaxed": -0.96}, "(−1/−2)": {"r²SCAN": -0.28, "HSE06": -0.47, "DD-PBE0": -0.93, "HISS": -0.86, "HSE06, relaxed": -0.5}}, "correlation_energy_U,_the_second_electron's_level_less_the_first's_eV": {"r²SCAN": 0.41, "HSE06": 0.46, "DD-PBE0": 0.49, "HISS": 0.56, "HSE06, relaxed": 0.46}, "stablest_of_these_charges_at_the_conduction_edge,_before_any_hop": {"r²SCAN": "−2", "HSE06": "−2", "DD-PBE0": "−2", "HISS": "−2", "HSE06, relaxed": "−2"}, "those_methods_agree_on_it": true, "note_on_the_runs": "A run of rough relaxations has up to four, with the time of all and the steps of the longest.", "run_times": ["rough r²SCAN relaxations of a search, in our DFT code, 8 runs (174 to 176 atoms): 54 to 1,283 s each on 8 vCPUs (AMD EPYC, Intel Xeon).", "rough r²SCAN relaxations of a search, in our DFT code, 30 runs (174 to 176 atoms): 124 to 3,384 s each on 4 vCPUs (AMD EPYC, Intel Xeon).", "relaxations with a learned potential, and not DFT, 2 runs (176 atoms): 11 to 14 s each on one shared H100.", "r²SCAN relaxation and single point, in our DFT code (176 atoms): 450 s on 16 vCPUs (AMD EPYC).", "single points in HSE06, DD-PBE0, HISS, with the search for lower states, in our DFT code, 4 runs (174 to 176 atoms): 39 to 198 s each on one H100.", "HSE06 relaxation and single point, in our DFT code, 4 runs (174 to 176 atoms): 23 to 54 s each on one H100.", "r²SCAN force constants by finite differences, in our DFT code, 4 runs (174 to 176 atoms): 503 to 2,228 s each on 8 vCPUs (AMD EPYC, Intel Xeon).", "r²SCAN relaxation and single point, in our DFT code, 3 runs (174 to 176 atoms): 178 to 491 s each on 8 vCPUs (AMD EPYC, Intel Xeon).", "the molecule O₂ in each method, in our DFT code (2 atoms): 68 s on one H200.", "single points in r²SCAN, HSE06, DD-PBE0, HISS, with the search for lower states, in our DFT code (174 atoms): 160 s on one H100.", "single points in HSE06, with the search for lower states, in our DFT code (174 atoms): 41 s on one H100."]}